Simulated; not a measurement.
{"formula": "Rh4Pd2Sn2B", "space_group": "I4/mmm", "property": "Bader charges", "method": {"name": "r²SCAN, with Bader's analysis of the density", "program": "our DFT code", "known_error": "In our tests on over 100 crystals, our DFT code's and VASP's mean charges of an element differed by 0.01 e in the median, and by about 0.3 e at most, in perchlorates, where our DFT code's match a calculation with all the electrons."}, "notes": ["A Bader charge is not an oxidation state: in a salt it's usually smaller, and in an alloy it also counts how the atoms share the space.", "Our own script averages the atoms' charges, and gives any maximum of the density on a bond between two like atoms of a non-metal or metalloid to those atoms.", "Electrons between the atoms, as in an electride, count as an atom's unless the density has a maximum there.", "The values leave out spin–orbit coupling."], "values": {"mean_charges_e": {"Rh": -0.35, "Pd": -0.3, "Sn": 0.86, "B": 0.27}, "mean_basin_volumes_Å3": {"Rh": 15.9, "Pd": 15.5, "Sn": 15.6, "B": 5.5}}, "structure": {"cell": {"a": 5.74, "c": 7.977}, "sites": [["Rh", "8h", 0.2522, 0.2522, 0], ["Pd", "4e", 0, 0, 0.2607], ["Sn", "4d", 0, 0.5, 0.25], ["B", "2a", 0, 0, 0]], "relaxed_in": "r²SCAN", "starting_structure": "a calculated one from the Alexandria database"}, "ground_state": {"method": "r²SCAN", "program": "our DFT code", "energy_above_hull_meV_per_atom": 37, "magnetic_order": "none"}, "run_times": {"this_property": ["Our DFT code, r²SCAN single point with Bader charges (9 atoms, 9×9×9 k-mesh): 34 s on 4 vCPUs (AMD EPYC)."]}}